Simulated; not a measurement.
{"formula": "Li2ZnGeO4", "space_group": "Pmn2_1", "property": "lattice thermal conductivity", "of": {"temperature_K": 300}, "method": {"name": "the phonons' Boltzmann equation with three-phonon, four-phonon and isotope scattering, and wave-like tunnelling between branches, on forces from r²SCAN", "program": "The DFT code, phono3py 4.13 and FourPhonon 1.3, with our own scripts for the force constants", "known_error": "In our test of r²SCAN near 300 K on 44 crystals that are bonded in three dimensions, it lay typically 13% above single crystals' measured values and 50% above polycrystals', and one in ten was off by a factor of 2."}, "notes": ["The conductivity is a mean over directions, for the perfect lattice as it is at 0 K, whether or not that survives to this temperature.", "The force constants were fitted to the forces in 86 randomly displaced supercells, with Born charges found by perturbation theory with r²SCAN.", "The strongest bonds set the cubic forces' share, which says little of a loosely held atom.", "The carriers' medians are weighted by the heat that each mode carries, and that of the free path needn't be the product of the other two. These medians follow whichever modes still carry the heat, so more scattering can raise them.", "The carriers' speed along a direction is only its part that way, and the figures that name no direction are of the mean.", "Branches are counted from the lowest at each wavevector.", "The phonons' mesh has 441 wavevectors, and a listed mode's share of the heat is that of all its equivalent wavevectors together. The modes nearest Γ also stand for the longer waves that the mesh misses, so their shares, and those of the lowest frequencies, depend on the mesh.", "Tunnelling between branches is in the conductivity, and is left out of the shares of the heat and of the medians.", "The grains' walls are taken to scatter every phonon. The values by axis within one grain include tunnelling.", "The crystal is taken as perfectly ordered, and any mixing of its elements on one kind of site, as in a solid solution, would usually lower the conductivity, and greatly if their masses differ widely.", "An element's sites are numbered in the order in which the structure lists them.", "Wavevectors q are in the reciprocal axes of the conventional cell.", "The remaining notes are on the crystal's structure and ground state.", "The gap in r²SCAN is typically 20 to 30% too narrow, by our tests."], "values": {"conductivity_W_per_m_K": 17, "conductivity_by_axis_W_per_m_K": {"a": 23, "b": 11, "c": 18}, "isotopically_pure_conductivity_W_per_m_K": 18, "conductivity_in_100_nm_grains_W_per_m_K": 9.3, "conductivity_by_axis_within_one_100_nm_grain_W_per_m_K": {"a": 14, "b": 5.2, "c": 8.6}, "frequency_below_which_heat_is_carried_in_100_nm_grains_cm-1": {"50%": 94, "90%": 249}, "percent_of_heat_by_the_lowest_three_branches_in_100_nm_grains": 60, "lattice_thermal_diffusivity_mm2_per_s": 6.2, "isochoric_heat_capacity_MJ_per_m3_K": 2.8, "heat_carriers": {"median_free_path_nm": 84, "median_speed_km_per_s": 3.0, "median_lifetime_ps": 25, "percent_of_heat_capacity_that_carries_half_the_heat": 1.1}, "heat_carriers_along_the_best_direction": {"median_speed_km_per_s": 2.5, "median_lifetime_ps": 17, "percent_of_heat_capacity_that_carries_half_the_heat": 1.4}, "heat_carriers_along_the_worst_direction": {"median_speed_km_per_s": 2.2, "median_lifetime_ps": 31, "percent_of_heat_capacity_that_carries_half_the_heat": 0.3}, "frequency_below_which_heat_is_carried_cm-1": {"50%": 69, "90%": 165}, "percent_of_heat_by_frequency_cm-1": {"0 to 50": 30, "50 to 100": 43, "100 to 150": 15, "150 to 200": 4, "200 to 250": 2, "250 to 300": 2, "over 300": 4}, "percent_of_heat_by_branch": {"1": 31, "2": 28, "3": 17, "4": 3, "5": 5, "6": 5, "7 to 48": 11}, "modes_that_carry_the_most_heat": [{"branch": 1, "at": "q = (0, 0, 1/9)", "equivalent_wavevectors": 2, "frequency_cm-1": 22, "speed_km_per_s": 3.0, "lifetime_ps": 340, "percent_of_heat": 3.3}, {"branch": 3, "at": "q = (1/7, 0, 0)", "equivalent_wavevectors": 2, "frequency_cm-1": 53, "speed_km_per_s": 6.7, "lifetime_ps": 47, "percent_of_heat": 2.4}, {"branch": 2, "at": "q = (1/7, 1/7, 1/9)", "equivalent_wavevectors": 8, "frequency_cm-1": 47, "speed_km_per_s": 3.4, "lifetime_ps": 52, "percent_of_heat": 2.2}, {"branch": 1, "at": "q = (1/7, 0, 1/9)", "equivalent_wavevectors": 4, "frequency_cm-1": 33, "speed_km_per_s": 3.2, "lifetime_ps": 110, "percent_of_heat": 2.2}, {"branch": 2, "at": "q = (0, 0, 1/9)", "equivalent_wavevectors": 2, "frequency_cm-1": 23, "speed_km_per_s": 3.1, "lifetime_ps": 210, "percent_of_heat": 2.1}, {"branch": 3, "at": "q = (1/7, 0, 1/9)", "equivalent_wavevectors": 4, "frequency_cm-1": 65, "speed_km_per_s": 6.1, "lifetime_ps": 28, "percent_of_heat": 2.0}, {"branch": 3, "at": "q = (1/7, 1/7, 1/9)", "equivalent_wavevectors": 8, "frequency_cm-1": 79, "speed_km_per_s": 5.3, "lifetime_ps": 20, "percent_of_heat": 2.0}, {"branch": 2, "at": "q = (0, 1/7, 0)", "equivalent_wavevectors": 2, "frequency_cm-1": 27, "speed_km_per_s": 3.0, "lifetime_ps": 160, "percent_of_heat": 2.0}], "heat_capacity_weighted_anharmonic_linewidth_percent_of_frequency": 0.95, "cubic_forces_at_classical_thermal_displacements_percent_of_harmonic": 18, "four_phonon_percent_of_heat_carrying_phonons_scattering": 5, "tunnelling_percent_of_conductivity": 1}, "structure": {"cell": {"a": 6.229, "b": 5.466, "c": 5.024}, "sites": [["Li", "4b", 0.2491, 0.1663, 0], ["Zn", "2a", 0, 0.3329, 0.4984], ["Ge", "2a", 0, 0.6701, 0.9941], ["O", "2a", 0, 0.3643, 0.1062], ["O", "2a", 0, 0.6699, 0.6437], ["O", "4b", 0.2307, 0.8248, 0.1091]], "relaxed_in": "r²SCAN", "starting_structure": "a calculated one from the Materials Cloud three-dimensional crystals database, as copied in the data set Massive Atomic Diversity"}, "ground_state": {"method": "r²SCAN", "program": "dft", "energy_above_hull_meV_per_atom": 0, "magnetic_order": "none"}, "notes_on_the_results": {"notes": ["The conductivity would be 5% higher without four-phonon scattering, and 1% lower in the relaxation-time approximation.", "Our own correction for the longest sound waves, which phono3py's mesh samples poorly, gives 14% of the conductivity.", "By the fitted force constants, the lowest optical mode at Γ is 96 cm⁻¹, moving the atoms mostly along a, with 55% of its kinetic energy on Zn, 29% on Ge and 16% on O (16% on O3); and the lowest mode of the waves that double the cell, at q = (0, 1/2, 0), is 68 cm⁻¹, moving the atoms mostly along a, with 39% of its kinetic energy on Zn, 34% on Ge and 25% on O (15% on O3). A mode can be low because its atoms are heavy, so these shares needn't show which atom is held most loosely.", "A separate calculation of its harmonic spectrum, by frozen waves, found no imaginary mode at its own wavevectors."]}, "run_times": {"this_property": ["Drawing of randomly displaced supercells: 2 s on 4 vCPUs (AMD EPYC).", "r²SCAN single point, 34 runs: from 11 s (64 atoms, 3 k-points) to 23 s (64 atoms, 6 k-points) on 4 vCPUs (AMD EPYC), summing to 9.9 min.", "r²SCAN single point, 56 runs: from 6 s (80 atoms, 4 k-points) to 13 s (64 atoms, 16 k-points) on 16 vCPUs, summing to 8.5 min.", "r²SCAN DFPT permittivity and Born charges with their ground state (16 atoms, 54 k-points, further k-points of its own for the field's response): 14 s on 16 vCPUs (AMD EPYC).", "phono3py and FourPhonon, phonon Boltzmann transport with three-phonon scattering and randomly sampled four-phonon processes, after a fit of force constants to given forces (16 atoms, 441 three-phonon q-points): 3.0 min on 16 vCPUs (Intel Xeon).", "Together these used 3.8 vCPU-hours."]}}